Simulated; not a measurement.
{"formula": "RbHgCl2F", "space_group": "P2_1/m", "property": "band gap", "method": {"name": "HSE06, without phonons or spin–orbit coupling, but for the values that name the coupling", "program": "dft", "known_error": "In our tests on 150 semiconductors to which it gave 1 to 4 eV, HSE06 missed the measured gap by 0.3 eV on average, and was up to about 1 eV too narrow in ionic ones."}, "notes": ["The change that spin–orbit coupling makes to the gap is from HSE06 made self-consistent with it.", "Coordinates of k are in the reciprocal axes of the conventional cell."], "structure": {"cell": {"a": 7.023, "b": 4.565, "c": 7.913, "beta": 103.01}, "sites": [["Rb", "2e", 0.1206, 0.25, 0.3232], ["Hg", "2e", 0.3923, 0.25, 0.7916], ["Cl", "2e", 0.6179, 0.25, 0.396], ["Cl", "2e", 0.7224, 0.25, 0.9572], ["F", "2e", 0.0887, 0.25, 0.6909]], "relaxed_in": "r²SCAN+rVV10", "starting_structure": "a calculated one from the Alexandria database"}, "values": {"band_gap_eV": 3.79, "gap_type": "direct", "valence_top_at": "Γ", "conduction_bottom_at": "Γ", "least_direct_gap_eV": 3.79, "band_gap_with_spin_orbit_eV": 3.78, "gap_type_with_spin_orbit": "indirect, but nearly direct", "least_direct_gap_with_spin_orbit_eV": 3.79}, "ground_state": {"method": "r²SCAN+rVV10", "program": "dft", "energy_above_hull_meV_per_atom": 15, "band_gap_eV": 2.86, "band_gap_with_spin_orbit_eV": 2.84, "magnetic_order": "none"}, "notes_on_the_results": {"notes": ["The valence bands are as high at the zone-boundary point k = (0.5, 0, 0), to within 0.01 eV."]}, "run_times": {"this_property": ["HSE06 single point with band energies, 2 runs (10 atoms): 11 s (18 k-points, bands at 2 k-points) and 22 s (50 k-points, bands at 7 k-points) on 16 vCPUs (Intel Xeon).", "HSE06+SOC single point with band energies (10 atoms, 18 k-points, bands at 2 k-points): 50 s on 16 vCPUs (AMD EPYC).", "Together these used 22 vCPU-minutes."]}}